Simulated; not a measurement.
{"material": "amorphous In₂₀As₈Te₇₂", "family": "infrared chalcogenide glasses", "design": {"base": "Te", "second": "As", "second_percent": 8, "third": "In", "third_percent": 20, "fourth": null, "fourth_percent": 0}, "nominal_atomic_percent": {"As": 8.0, "In": 20.0, "Te": 72.0}, "method": "One cell of this glass, which learned potentials quenched from the melt and DFT then relaxed. One cell's values scatter about the glass's. The melts were cooled under a load, which was chosen to bring six trial glasses near their measured densities. So fast a quench leaves more disorder than a real glass has, and the composition may really crystallise or unmix. VASP then calculated the cells in r²SCAN+rVV10 at one k-point, without spin. A learned potential proposes how the ions follow a strain or a field, and directions in which it slides are pinned. That can leave one cell's modulus a fifth too high. The moduli are Voigt's averages, an upper bound. Neighbours are counted within 0.4 Å of the sum of their covalent radii but not across four-membered rings, and their means are over the atoms. The mean bond length averages each kind of bond's median. The formation energy is from the elements' crystals and molecules, with no correction. The electrons' responses are plain r²SCAN's. The spectrum is of independent electrons on a finer mesh, with the empty bands raised by HSE06's shift. Tauc's line is fitted where α is 100,000 to 400,000 per cm. The index is at 1550 nm, from that spectrum alone. The index leaves out the defects' absorption, below the Tauc gap or under 0.25 eV in r²SCAN. A nearly gapless cell's index can be a fifth from the others'.", "check_against_measurements": {"summary": "Against measurements on chalcogenide films and glasses, this method's mean error, and its root-mean-square error in a change, were: density 3% low and 4% (32 cases, and 1 with no value); Young's modulus 14% low and 20% (32 cases); index 7% high and 11% (18 cases); dielectric constant κ 4% high and 24% (8 cases, and 2 with no value); Tauc gap 22% low and 29% (27 cases). Over amorphous materials of all sorts, they were 1% high and 2% for 50 bond lengths, and 1% high and 13% for 53 coordination numbers. Between like materials the Tauc gap did no better than predicting no change. There were too few cases to judge dielectric constant κ. No formation energy or thermal conductivity was compared.", "properties": {"density": {"bar": "met", "least_change_taken_as_resolved": "10%"}, "Young's modulus": {"bar": "missed, with an error in a change of 20%, against a bar of 13% and 44% for predicting no change", "least_change_taken_as_resolved": "22%"}, "refractive index": {"bar": "missed, with an error in a change of 11%, against a bar of 3.5% and 22% for predicting no change", "least_change_taken_as_resolved": "13%"}, "mean bond length": {"bar": "missed, with an error in a change of 2.7% among films, against a bar of 2% and 22% for predicting no change", "least_change_taken_as_resolved": "4%"}, "mean coordination number": {"bar": "missed, with an error in a change of 13% (15% among films), against a bar of 10% and 69% for predicting no change", "least_change_taken_as_resolved": "17%"}}, "failed": {"Tauc gap, between like materials": "an error in a change of 29%, against a bar of 9% and 24% for predicting no change"}}, "atoms_in_the_cell": {"As": 8, "In": 20, "Te": 72}, "density_g_per_cm3": 5.738, "youngs_modulus_gpa": 23.515, "mean_coordination": 2.98, "mean_bond_length_angstrom": 2.856, "formation_energy_ev_per_atom": -0.088, "refractive_index": 4.801, "tauc_gap_ev": 0.547, "bulk_modulus_gpa": 20.558, "shear_modulus_gpa": 8.98, "hse06_gap_between_levels_at_gamma_ev": 0.482, "failures": ["It gave no response to a field. Its gap in r²SCAN is under 0.25 eV, which is too narrow for a finite field."], "structure_from_the_learned_potential": {"cubic_cell_side_angstrom": 15.024, "positions_angstrom": {"As": [[9.56, 5.066, 9.429], [8.157, 4.288, 13.09], [5.108, 14.018, 2.94], [8.895, 10.465, 7.035], [2.265, 4.106, 6.593], [1.368, 3.561, 3.376], [6.122, 9.964, 4.565], [10.434, 6.894, 7.999]], "In": [[0.339, 6.705, 1.393], [0.443, 10.082, 4.733], [7.465, 12.321, 14.658], [9.503, 0.038, 12.201], [14.161, 5.249, 8.146], [0.763, 14.949, 13.264], [9.905, 8.417, 3.916], [13.921, 12.033, 1.026], [2.783, 7.205, 4.248], [3.317, 9.764, 11.163], [5.421, 1.198, 12.434], [3.046, 12.122, 0.198], [6.654, 7.79, 7.961], [9.529, 8.152, 15.013], [1.674, 2.109, 10.028], [4.714, 6.276, 13.269], [13.124, 12.576, 11.272], [1.619, 14.781, 5.248], [4.956, 2.908, 3.872], [12.536, 5.498, 11.811]], "Te": [[7.02, 9.554, 0.292], [10.642, 3.439, 12.418], [5.818, 4.116, 11.741], [9.578, 13.306, 1.36], [13.724, 8.21, 5.957], [10.795, 1.756, 3.385], [5.331, 3.387, 1.13], [14.848, 6.526, 13.369], [9.473, 13.945, 6.091], [3.789, 11.792, 2.892], [11.641, 8.984, 1.63], [14.209, 3.419, 10.22], [1.87, 10.207, 13.6], [12.084, 0.119, 10.741], [1.437, 3.989, 0.778], [12.559, 6.314, 0.98], [13.359, 1.409, 12.984], [0.933, 14.006, 0.831], [14.938, 1.724, 6.287], [8.837, 5.538, 0.975], [6.895, 1.77, 5.564], [14.531, 12.746, 5.108], [0.956, 12.878, 11.367], [4.43, 5.235, 5.465], [8.345, 10.859, 3.558], [3.12, 0.846, 3.057], [7.745, 1.427, 14.02], [10.21, 5.571, 3.464], [8.446, 0.274, 3.252], [11.914, 0.247, 6.404], [12.122, 11.8, 13.826], [5.133, 13.866, 14.486], [6.842, 11.878, 9.997], [14.194, 2.112, 3.425], [0.894, 8.738, 9.946], [12.603, 7.287, 9.466], [5.876, 0.535, 9.749], [0.398, 9.76, 1.916], [8.465, 6.527, 11.415], [8.843, 12.24, 12.201], [12.737, 11.308, 8.823], [2.638, 1.931, 12.725], [11.388, 14.924, 14.769], [4.22, 12.321, 10.626], [6.116, 10.705, 7.202], [3.345, 13.856, 7.197], [2.926, 9.456, 5.84], [0.241, 5.879, 4.2], [7.189, 4.805, 8.306], [4.694, 7.555, 9.973], [12.449, 12.912, 3.233], [11.055, 2.585, 7.696], [3.11, 7.814, 1.477], [0.42, 10.896, 8.355], [12.271, 4.548, 6.184], [8.308, 4.574, 5.653], [0.714, 14.617, 9.044], [13.521, 9.213, 13.197], [8.52, 1.171, 9.757], [3.764, 3.01, 8.438], [5.713, 13.967, 5.574], [1.618, 6.402, 7.843], [10.911, 8.066, 12.538], [9.033, 8.899, 9.182], [10.62, 2.553, 0.685], [13.66, 3.28, 0.599], [11.498, 9.825, 5.756], [2.207, 6.07, 11.896], [9.7, 12.501, 8.496], [7.167, 7.564, 5.114], [6.038, 8.702, 12.617], [5.51, 6.145, 1.093]]}}, "structure_relaxed_by_dft": {"cubic_cell_side_angstrom": 15.178, "positions_angstrom": {"As": [[9.653, 5.115, 9.527], [8.379, 4.448, 13.227], [5.149, 14.24, 3.159], [9.008, 10.563, 7.147], [2.287, 4.134, 6.615], [1.312, 3.525, 3.329], [6.214, 10.151, 4.69], [10.573, 6.944, 8.05]], "In": [[0.254, 6.756, 1.466], [0.475, 10.155, 4.801], [7.523, 12.462, 14.864], [9.607, 0.005, 12.338], [14.274, 5.231, 8.157], [0.797, 15.118, 13.352], [9.884, 8.411, 3.902], [14.189, 12.199, 1.077], [2.813, 7.223, 4.247], [3.445, 9.861, 11.241], [5.553, 1.276, 12.529], [3.128, 12.467, 0.312], [6.698, 7.738, 8.01], [9.642, 8.261, 15.066], [1.735, 2.211, 10.115], [4.721, 6.313, 13.305], [13.39, 12.615, 11.429], [1.549, 15.04, 5.453], [4.993, 2.973, 3.923], [12.698, 5.582, 11.837]], "Te": [[7.079, 9.632, 0.229], [10.833, 3.509, 12.607], [5.99, 4.173, 11.881], [9.649, 13.436, 1.403], [13.907, 8.176, 5.909], [10.908, 1.654, 3.474], [5.235, 3.408, 1.136], [14.971, 6.583, 13.533], [9.493, 14.082, 6.214], [3.829, 11.989, 3.022], [11.719, 8.983, 1.656], [14.322, 3.407, 10.279], [1.847, 10.73, 13.682], [12.247, 0.005, 10.903], [1.401, 4.028, 0.743], [12.629, 6.318, 0.974], [13.477, 1.38, 13.083], [0.927, 14.302, 0.853], [14.889, 1.845, 6.198], [8.843, 5.611, 0.699], [6.962, 1.805, 5.578], [14.721, 12.834, 5.204], [1.112, 12.907, 11.571], [4.463, 5.274, 5.512], [8.383, 10.878, 3.45], [3.124, 0.884, 3.248], [7.895, 1.472, 14.155], [10.024, 5.556, 3.374], [8.475, 0.291, 3.343], [11.929, 0.215, 6.46], [12.399, 11.943, 14.038], [5.264, 14.145, 14.722], [7.087, 12.126, 10.231], [14.232, 2.193, 3.368], [0.958, 8.952, 10.101], [12.776, 7.351, 9.486], [5.967, 0.594, 9.819], [0.409, 9.81, 1.948], [8.657, 6.596, 11.527], [8.999, 12.335, 12.427], [12.952, 11.514, 8.889], [2.707, 1.96, 12.813], [11.522, 15.013, 14.968], [4.412, 12.447, 10.808], [6.326, 10.906, 7.294], [3.09, 14.182, 7.605], [2.999, 9.476, 5.814], [0.269, 5.874, 4.251], [7.297, 4.824, 8.397], [4.714, 7.563, 9.995], [12.669, 12.932, 3.332], [10.989, 2.58, 7.716], [3.113, 7.845, 1.449], [0.464, 11.01, 8.385], [12.207, 4.612, 6.312], [8.405, 4.724, 5.611], [0.74, 14.821, 9.22], [13.719, 9.246, 13.452], [8.656, 1.11, 9.871], [3.827, 2.977, 8.435], [5.699, 14.28, 5.741], [1.625, 6.343, 7.933], [11.143, 8.168, 12.625], [9.092, 8.909, 9.225], [10.811, 2.466, 0.776], [13.809, 3.303, 0.497], [11.532, 9.599, 5.874], [2.18, 6.287, 11.938], [9.838, 12.578, 8.588], [7.144, 7.663, 5.138], [6.049, 8.777, 12.741], [5.505, 6.145, 1.02]]}}, "run_times": ["melt and quench on a learned NEP in LAMMPS, and an anneal on PET-MAD-S 1.6, 6 runs (100 atoms): 809 to 881 s each on 4 vCPUs (AMD EPYC).", "r²SCAN+rVV10 relaxation in VASP, 6 runs (100 atoms): 652 to 1,011 s each on 16 vCPUs (AMD EPYC).", "r²SCAN response to a field in VASP, with no result, 2 runs: 69 to 5,965 s each on 16 vCPUs (AMD EPYC).", "r²SCAN+rVV10 elastic constants in VASP, 6 runs (100 atoms): 813 to 1,135 s each on 16 vCPUs (AMD EPYC, Intel Xeon).", "HSE06 levels in VASP, 4 runs (100 atoms): 190 to 252 s each on 16 vCPUs (AMD EPYC, Intel Xeon).", "r²SCAN optical spectrum in VASP, 4 runs (100 atoms): 501 to 731 s each on 16 vCPUs (AMD EPYC, Intel Xeon).", "r²SCAN response to a field in VASP, 2 runs (100 atoms): 1,315 to 3,164 s each on 16 vCPUs (Intel Xeon).", "r²SCAN+rVV10 force constants in VASP, 2 runs (100 atoms): 789 to 974 s each on 16 vCPUs (Intel Xeon)."]}